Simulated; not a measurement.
{"formula": "Cu4Au4In", "space_group": "I4/m", "property": "Mössbauer parameters", "of": {"nucleus": "197Au"}, "method": {"name": "r²SCAN", "program": "dft", "known_error": "Those of linear gold(I) were 11 to 38% too small, and those of square-planar gold(III) up to 1.9 mm/s off, most of all where the measured one is near zero."}, "notes": ["Spin–orbit coupling is left out, which can move the gradients at and beside Au and In. In our tests it moved some heavy elements' by next to nothing, and Bi's in Bi₂Se₃ by over half."], "structure": {"cell": {"a": 8.032, "c": 4.344}, "sites": [["Cu", "8h", 0.0387, 0.3584, 0], ["Au", "8h", 0.2901, 0.6379, 0], ["In", "2a", 0, 0, 0]], "relaxed_in": "r²SCAN", "starting_structure": "a calculated one from the Alexandria database"}, "values": {"sites": {"Au": {"isomer_shift_mm_per_s": null, "quadrupole_splitting_mm_per_s": -0.55, "Vzz_1e21_V_per_m2": -4.82, "asymmetry": 0.73, "Vzz_axis": "at right angles to c"}}}, "ground_state": {"method": "r²SCAN", "program": "dft", "energy_above_hull_meV_per_atom": 63, "magnetic_order": "none"}, "notes_on_the_results": {"notes": ["The parameters are for atoms at rest. Velocities are for the γ ray of 77.3 keV. The splitting has the sign of eQVzz, for the ground level's tabulated quadrupole moment Q of +547 mb (Stone, IAEA, INDC(NDS)-0833, 2021).", "At Au the isomer shift comes out as +1.72 mm/s.", "By Löwdin's projections in the DFT code, Au's d orbitals hold 9.73 electrons, and dxy + dx²−y² − (dxz + dyz)/2 − dz² is −0.01, with z along the axis of Vzz. These counts move charge from anions to cations, so they compare only between sites with like neighbours, and to about 0.03 electron. A positive imbalance makes Vzz more positive, but uneven p orbitals, which aren't counted, often outweigh it.", "The isomer shift is against a source in Pt, from the density at the nucleus by a straight line that is fitted to the measured shifts of 12 sites. It misses those by nearly a fifth of their range, so the shift isn't given as a value."]}, "run_times": {"this_property": ["r²SCAN single point with electric field gradients (9 atoms, 2,880 k-points): 52 s on 16 vCPUs (Intel Xeon).", "r²SCAN single point with electric field gradients on a coarser k-mesh as a check (9 atoms, 1,296 k-points): 62 s on 4 vCPUs (Intel Xeon).", "r²SCAN single point (9 atoms, 648 k-points): 55 s on 4 vCPUs (Intel Xeon).", "Together these used 22 vCPU-minutes."]}}